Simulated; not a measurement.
{"formula": "ScPtGa", "space_group": "Pnma", "property": "orbital make-up of the electronic states", "method": {"name": "r²SCAN, with Löwdin's projections of the states", "program": "our DFT code", "known_error": "In our tests on 61 crystals, our DFT code and VASP agreed within 0.05 eV on a centre and 1 point on a share nine times in ten, but another choice of orbitals often changes a share by 10 to 60% of itself, and typically moves a centre by 0.1 eV, or by 0.3 for an early metal's d and 0.7 for a metal's p."}, "notes": ["Our DFT code projects the states on free atoms' orbitals, made orthogonal by Löwdin's method, and our own script averages over energy, so counts and shares are approximate.", "A shell's centre is the mean energy of the middle 80% of its filled states, over all its element's atoms, and its marks are the means around their 10% and 90% points. Its count includes its share of the bonds, so a formally empty shell has one too.", "Energies are from the Fermi level, and states are counted down to −12 eV, or −17 for Sc 3d, Ga 4s and Ga 4p. A shell may have gaps between its marks, so its centre is a mean and needn't be a level. Weight in a distant band can pull a mark far out, and the centre too.", "Densities of states are of both spins, and are converged to about 5%, except beside narrow peaks and in dips. Those at the Fermi level are averaged over about 0.1 eV, so beside a steep edge they take in its tail.", "The rest of the states lies in shells that aren't named, such as most elements' outer s, or in no orbital, as between the atoms. Most metals' empty p shells aren't projected on, so their neighbours' counts and shares take in part of that weight.", "The d shell of Sc is wide enough to take in part of the neighbours' states, so its weight in the filled states and at the Fermi level can be too high.", "These states are calculated without spin–orbit coupling, which would split Pt 5d."], "structure": {"cell": {"a": 6.357, "b": 4.335, "c": 7.514}, "sites": [["Sc", "4c", 0.0094, 0.25, 0.2082], ["Pt", "4c", 0.2681, 0.25, 0.9081], ["Ga", "4c", 0.1874, 0.25, 0.5789]], "relaxed_in": "r²SCAN", "starting_structure": "a calculated one from the Materials Project"}, "values": {"filled_shells": {"Sc 3d": {"electrons_per_atom": 1.8, "centre_eV": -2.43, "lower_mark_eV": -6.0, "upper_mark_eV": -0.3}, "Pt 5d": {"electrons_per_atom": 8.9, "centre_eV": -3.86, "lower_mark_eV": -5.2, "upper_mark_eV": -2.5}, "Ga 4s": {"electrons_per_atom": 1.2, "centre_eV": -7.02, "lower_mark_eV": -9.1, "upper_mark_eV": -2.0}, "Ga 4p": {"electrons_per_atom": 2.5, "centre_eV": -3.23, "lower_mark_eV": -6.3, "upper_mark_eV": -0.5}}, "states_at_the_fermi_level_per_eV_per_atom": 0.43, "mean_states_per_eV_per_atom_in_ranges_from_the_fermi_level": {"−1.5 to 0 eV": 0.49, "−0.3 to 0 eV": 0.43, "0 to 0.3 eV": 0.46, "0 to 1.5 eV": 0.57}, "shares_at_the_fermi_level_percent": {"Sc 3d": 43, "Ga 4p": 30, "Pt 5d": 14, "Ga 4s": 3, "the rest": 10}, "states_at_the_fermi_level_per_eV_per_atom_of_its_element": {"Sc 3d": 0.56, "Pt 5d": 0.18, "Ga 4s": 0.033, "Ga 4p": 0.39}}, "ground_state": {"method": "r²SCAN", "program": "our DFT code", "energy_above_hull_meV_per_atom": 0, "magnetic_order": "none"}, "notes_on_the_results": {"notes": ["Within 1.5 eV of the Fermi level the density of states, per eV and atom and averaged over about 0.1 eV, is highest (0.79) at the upper end of that range. Within 1.5 eV of the Fermi level it is lowest (0.28) at the lower end of that range."]}, "run_times": {"this_property": ["Our DFT code, r²SCAN single point with density of states (12 atoms, 240 k-points, 1,485-point k-mesh for the density of states): 29 s on 16 vCPUs (AMD EPYC)."]}}